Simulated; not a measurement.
{"formula": "Sr2Pd3Ge4Si", "space_group": "P-4m2", "property": "orbital make-up of the electronic states", "method": {"name": "r²SCAN, with Löwdin's projections of the states", "program": "our DFT code", "known_error": "In our tests on 61 crystals, our DFT code and VASP agreed within 0.05 eV on a centre and 1 point on a share nine times in ten, but another choice of orbitals often changes a share by 10 to 60% of itself, and typically moves a centre by 0.1 eV, or by 0.3 for an early metal's d and 0.7 for a metal's p."}, "notes": ["Our DFT code projects the states on free atoms' orbitals, made orthogonal by Löwdin's method, and our own script averages over energy, so counts and shares are approximate.", "A shell's centre is the mean energy of the middle 80% of its filled states, over all its element's atoms, and its marks are the means around their 10% and 90% points. Its count includes its share of the bonds, so a formally empty shell has one too.", "Energies are from the Fermi level, and states are counted down to −12 eV, or −17 for Ge 4s, Ge 4p and Si 3p. A shell may have gaps between its marks, so its centre is a mean and needn't be a level. Weight in a distant band can pull a mark far out, and the centre too.", "Densities of states are of both spins, and are converged to about 5%, except beside narrow peaks and in dips. Those at the Fermi level are averaged over about 0.1 eV, so beside a steep edge they take in its tail.", "The rest of the states lies in shells that aren't named, such as most elements' outer s, or in no orbital, as between the atoms. Most metals' empty p shells aren't projected on, so their neighbours' counts and shares take in part of that weight.", "The empty d shell of Sr is projected on for the shares, and not for the counts.", "The d shell of Sr is wide enough to take in part of the neighbours' states, so its weight at the Fermi level can be too high."], "structure": {"cell": {"a": 4.32, "c": 10.599}, "sites": [["Sr", "2g", 0, 0.5, 0.2526], ["Pd", "1a", 0, 0, 0], ["Pd", "2g", 0, 0.5, 0.6272], ["Ge", "1c", 0.5, 0.5, 0.5], ["Ge", "1d", 0, 0, 0.5], ["Ge", "2g", 0, 0.5, 0.8641], ["Si", "1b", 0.5, 0.5, 0]], "relaxed_in": "r²SCAN", "starting_structure": "a calculated one from the Alexandria database"}, "values": {"filled_shells": {"Pd 4d": {"electrons_per_atom": 9.3, "centre_eV": -3.55, "lower_mark_eV": -5.1, "upper_mark_eV": -1.9}, "Ge 4s": {"electrons_per_atom": 1.5, "centre_eV": -8.66, "lower_mark_eV": -10.9, "upper_mark_eV": -2.3}, "Ge 4p": {"electrons_per_atom": 3.0, "centre_eV": -3.21, "lower_mark_eV": -6.5, "upper_mark_eV": -0.6}, "Si 3p": {"electrons_per_atom": 2.7, "centre_eV": -4.12, "lower_mark_eV": -9.3, "upper_mark_eV": -1.1}}, "states_at_the_fermi_level_per_eV_per_atom": 0.38, "mean_states_per_eV_per_atom_in_ranges_from_the_fermi_level": {"−1.5 to 0 eV": 0.45, "−0.3 to 0 eV": 0.37, "0 to 0.3 eV": 0.43, "0 to 1.5 eV": 0.32}, "shares_at_the_fermi_level_percent": {"Ge 4p": 43, "Pd 4d": 18, "Sr 4d": 17, "Ge 4s": 6, "Si 3p": 5, "the rest": 11}, "states_at_the_fermi_level_per_eV_per_atom_of_its_element": {"Sr 4d": 0.32, "Pd 4d": 0.23, "Ge 4s": 0.06, "Ge 4p": 0.41, "Si 3p": 0.18}}, "ground_state": {"method": "r²SCAN", "program": "our DFT code", "energy_above_hull_meV_per_atom": 79, "magnetic_order": "none"}, "notes_on_the_results": {"notes": ["Within 1.5 eV of the Fermi level the density of states, per eV and atom and averaged over about 0.1 eV, is highest (0.50) at −0.70 eV. Within 1.5 eV of the Fermi level it is lowest (0.19) at the upper end of that range."]}, "run_times": {"this_property": ["Our DFT code, r²SCAN single point with density of states, 2 runs (10 atoms, 256 k-points, 1,575-point k-mesh for the density of states): 32 to 36 s each on 16 vCPUs (AMD EPYC).", "Of these, the runs added for the analysis of the shells (methods run: r²SCAN) used 8.5 vCPU-minutes.", "Of these, the runs added for the analysis of the Fermi level (methods run: r²SCAN) used 9.6 vCPU-minutes.", "A calculation may also rest on runs that weren't added for it."]}}